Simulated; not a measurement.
{"formula": "C32H36N2", "space_group": "P-1", "property": "relaxed structure and formation energy", "method": {"name": "r²SCAN+rVV10", "program": "dft", "known_error": "On molecular and organic crystals with hydrogen in our tests, none with a Hubbard U, it put 14 formation energies 0.1 eV per atom below their measured enthalpies, and made volumes 5% too small, on average. Its competing phases and elements may have used any of our builds. Put on one zero, their energies agreed within 0.13 meV per atom in nine of ten, but about one magnetic run in fifty ended in another state."}, "notes": ["The hull is built from a list of measured and predicted phases of these elements, in the same method. Most of those were relaxed by a learned potential and then loosely by DFT, which in a few left the potential's cell as it was.", "The formation energy leaves out zero-point energy, which matters with so much hydrogen.", "The cohesive energy is relative to free atoms, and not to free molecules.", "An organic compound can lie far above the hull and still keep, since its bonds change only over high barriers.", "The groups are judged by their atoms' distances, and leave out bonds to metals.", "A label such as C1 counts that element's sites, in the structure's order.", "The formation energy is relative to graphite, H₂ molecules and N₂ molecules.", "Our list of phases has no other structure of this formula, so none was compared."], "caution": "Some of these results are doubtful; see the notes after them.", "values": {"formation_energy_eV_per_atom": -0.042, "energy_above_hull_meV_per_atom": 137, "cohesive_energy_eV_per_atom": 4.9, "band_gap_eV": 1.55, "gap_is_direct": false, "least_direct_gap_eV": 1.77, "density_g_per_cm3": 1.27, "volume_Å3_per_atom": 8.38, "magnetic_order": "none", "covalent_groups_of_non_metals_per_formula_unit": {"C32H36N2": 1}, "dimensions_of_bonding": 0, "is_polar": false, "nearest_neighbours_Å": {"C–H": 1.08, "C–C": 1.35, "C–N": 1.41}, "neighbours": {"C1": "2 C at 1.39 and 1.42 Å and 1 N at 1.41 Å", "C2, C6 and C8": "2 H at 1.09 to 1.10 Å (107 to 108° apart) and 2 C at 1.52 to 1.53 Å (C–C–C 110 to 111°)", "C3 and C16": "3 C at 1.40 to 1.45 Å", "C4, C9, C10, C11, C12, C13, C14 and C15": "1 H at 1.08 to 1.09 Å and 2 C at 1.35 to 1.45 Å (C–C–C 119 to 128°)", "C5 and C7": "2 H at 1.09 to 1.11 Å (107 to 108° apart), 1 N at 1.45 to 1.47 Å and 1 C at 1.52 Å (N–C–C 109 to 110°)", "H1, H2, H3, H4, H5, H6, H7, H8, H9, H10, H11, H12, H13, H14, H15, H16, H17 and H18": "1 C at 1.08 to 1.11 Å", "N": "3 C (1 at 1.41, 1 at 1.45 and 1 at 1.47 Å)"}, "lowest_mixture_of_other_formulas": [{"formula": "CH4", "space_group": "I-43m", "share_of_atoms": 0.536, "formation_energy_eV_per_atom": -0.258, "structure_is_from": "the Materials Project"}, {"formula": "C", "share_of_atoms": 0.35}, {"formula": "NH3", "space_group": "P2_13", "share_of_atoms": 0.114, "formation_energy_eV_per_atom": -0.365, "structure_is_from": "the Materials Project"}], "energy_above_that_mixture_meV_per_atom": 137}, "structure": {"cell": {"a": 6.036, "b": 8.446, "c": 12.295, "alpha": 83.54, "beta": 79.79, "gamma": 72.39}, "sites": [["C", "2i", 0.0081, 0.0391, 0.3857], ["C", "2i", 0.0139, 0.7761, 0.9516], ["C", "2i", 0.1255, 0.0676, 0.5605], ["C", "2i", 0.1312, 0.1027, 0.4463], ["C", "2i", 0.2123, 0.8056, 0.7568], ["C", "2i", 0.213, 0.1105, 0.0854], ["C", "2i", 0.212, 0.1213, 0.2083], ["C", "2i", 0.2269, 0.8121, 0.8781], ["C", "2i", 0.2319, 0.1463, 0.627], ["C", "2i", 0.2333, 0.5451, 0.3137], ["C", "2i", 0.2962, 0.5545, 0.1993], ["C", "2i", 0.3422, 0.6108, 0.3804], ["C", "2i", 0.3881, 0.2335, 0.5925], ["C", "2i", 0.4167, 0.3086, 0.7809], ["C", "2i", 0.4739, 0.6262, 0.1527], ["C", "2i", 0.4838, 0.3117, 0.6652], ["H", "2i", 0.0223, 0.6455, 0.9454], ["H", "2i", 0.018, 0.7908, 0.0384], ["H", "2i", 0.0947, 0.49, 0.3511], ["H", "2i", 0.1694, 0.1334, 0.715], ["H", "2i", 0.2237, 0.6776, 0.7391], ["H", "2i", 0.2116, 0.2479, 0.2234], ["H", "2i", 0.2277, 0.1874, 0.4049], ["H", "2i", 0.2311, -0.019, 0.0716], ["H", "2i", 0.2082, 0.5063, 0.1468], ["H", "2i", 0.2337, 0.9365, 0.8917], ["H", "2i", 0.2882, 0.6071, 0.4695], ["H", "2i", 0.2796, 0.253, 0.8194], ["H", "2i", 0.359, 0.839, 0.7039], ["H", "2i", 0.3664, 0.1416, 0.0372], ["H", "2i", 0.3699, 0.0339, 0.2351], ["H", "2i", 0.39, 0.7228, 0.8979], ["H", "2i", 0.458, 0.2443, 0.505], ["H", "2i", 0.4727, 0.3687, 0.9364], ["N", "2i", 0.0083, 0.0782, 0.2712]], "relaxed_in": "r²SCAN+rVV10", "before_relaxation": {"source": "a measured one from the Crystallography Open Database", "space_group": "P-1", "cell": {"a": 6.202, "b": 8.602, "c": 12.334, "alpha": 83.36, "beta": 79.79, "gamma": 73.78}, "sites": [["C", "2i", 0.0065, 0.0408, 0.3861], ["C", "2i", 0.0071, 0.7681, 0.9494], ["C", "2i", 0.1217, 0.0671, 0.5609], ["C", "2i", 0.125, 0.1041, 0.4477], ["C", "2i", 0.2029, 0.8029, 0.7557], ["C", "2i", 0.2081, 0.1177, 0.0867], ["C", "2i", 0.2085, 0.1229, 0.2095], ["C", "2i", 0.2173, 0.8036, 0.8772], ["C", "2i", 0.2308, 0.1443, 0.6274], ["C", "2i", 0.2366, 0.5516, 0.3209], ["C", "2i", 0.2953, 0.558, 0.2082], ["C", "2i", 0.3434, 0.6197, 0.3858], ["C", "2i", 0.3871, 0.2257, 0.5918], ["C", "2i", 0.427, 0.3026, 0.7766], ["C", "2i", 0.4649, 0.6304, 0.1597], ["C", "2i", 0.4876, 0.3038, 0.6621], ["H", "2i", 0.0074, 0.6543, 0.9434], ["H", "2i", 0.0107, 0.7821, 0.0276], ["H", "2i", 0.122, 0.5004, 0.355], ["H", "2i", 0.1849, 0.1353, 0.705], ["H", "2i", 0.2044, 0.6929, 0.7388], ["H", "2i", 0.2076, 0.2332, 0.2258], ["H", "2i", 0.2117, 0.1755, 0.4112], ["H", "2i", 0.2191, 0.0055, 0.0704], ["H", "2i", 0.2202, 0.5131, 0.164], ["H", "2i", 0.2302, 0.9109, 0.8924], ["H", "2i", 0.301, 0.6141, 0.4637], ["H", "2i", 0.3092, 0.2547, 0.8113], ["H", "2i", 0.3361, 0.8321, 0.7101], ["H", "2i", 0.3425, 0.1492, 0.0443], ["H", "2i", 0.3471, 0.0454, 0.2317], ["H", "2i", 0.3549, 0.7206, 0.8955], ["H", "2i", 0.4375, 0.2337, 0.5145], ["H", "2i", 0.4924, 0.3658, 0.9182], ["N", "2i", 0.007, 0.08, 0.2708]]}}, "measured": ["Measured at 153 K: a = 6.202 Å, b = 8.602 Å, c = 12.334 Å, α = 83.36°, β = 79.79° and γ = 73.78° (Chen et al., The Journal of Physical Chemistry Letters, 2014; COD 8000208). The relaxed volume is 5.4% smaller. In the measured cell, the relaxed fractional coordinates put every atom but H within 0.12 Å of its measured place, and every H within 0.26 Å. A measured place of H is often rough, above all where it was found with X-rays, which hardly see H and put it too near the atom that it is bonded to."], "notes_on_the_results": {"notes": ["DFT reaches this structure both by itself and after a learned potential has taken the relaxation's first steps. No distortion of lower symmetry was looked for, except any that an order of spins or orbitals brings, so the crystal may be unstable against one.", "Its volume ends 5% smaller than in the measured structure from which it began. The calculation leaves out thermal and zero-point expansion.", "The strongest bonds, judged by their lengths, form separate C₃₂H₃₆N₂ groups, and the shortest contact between those is H–H at 2.27 Å. Between atoms other than H it is C–C at 3.24 Å.", "No moments survive from a start with parallel spins.", "The band gap is indirect, from a point near k = (0.03, 0.24, 0.51) to the zone-boundary point k = (0.5, 0.5, 0.5). The least direct gap lies at a point near k = (0.5, 0.27, 0.43). Here k is in the reciprocal axes of the conventional cell.", "In our tests on crystals of molecules, so narrow a gap in r²SCAN+rVV10 was typically 25 to 40% narrower than HSE06's, which may itself be too narrow."]}, "run_times": {"relaxation_and_ground_state": ["The learned potential PET-MAD, first guess at the structure, which DFT may not use (70 atoms): 78 s on 4 vCPUs (AMD EPYC).", "r²SCAN+rVV10 single point, 2 runs (70 atoms, 18 k-points, spin-polarised): 7 to 17 s each on 16 vCPUs.", "r²SCAN+rVV10 relaxation, 5 runs (70 atoms): from 7 s (18 k-points, 2 steps) to 46 s (18 k-points, 13 steps) on 16 vCPUs, summing to 90 s.", "r²SCAN+rVV10 single point with band energies, 3 runs (70 atoms, 18 k-points): from 12 s (bands at 15 k-points) to 36 s (bands at 110 k-points) on 16 vCPUs, summing to 66 s.", "Together these used 53 vCPU-minutes."]}}